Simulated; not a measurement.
{"formula": "Cs4H4Te2O10·10H2O", "space_group": "P-1", "property": "electric field gradients and quadrupole couplings", "method": {"name": "r²SCAN", "program": "dft", "known_error": "In our tests on 74 crystals, 83 quadrupole couplings of various elements lay typically 10% from the measured ones, and within 25% four times in five, though small ones can be far off."}, "notes": ["The gradients are for atoms at rest. Vzz is the tensor's principal value of largest size. A coupling is the size of eQVzz/h, for the isotope's tabulated quadrupole moment Q (Stone, IAEA, INDC(NDS)-0833, 2021). A site's number counts its element's sites in the structure's order.", "Spin–orbit coupling is left out, which can move the gradients at and beside Te. In our tests it moved some heavy elements' by next to nothing, and Bi's in Bi₂Se₃ by over half.", "Our tests had no ²H. Where water or a CH₃, NH₃ or NH₄ group turns, a measured coupling is an average, and can be far smaller.", "The remaining notes are on the crystal's structure and ground state.", "The gap in r²SCAN is typically 20 to 30% too narrow, by our tests."], "caution": "Some of these results are doubtful; see the notes after them.", "structure": {"cell": {"a": 7.275, "b": 8.459, "c": 9.521, "alpha": 101.4, "beta": 98.3, "gamma": 93.88}, "sites": [["Cs", "2i", 0.0571, 0.0528, 0.2097], ["Cs", "2i", 0.4386, 0.6302, 0.7176], ["H", "2i", 0.02, 0.5724, 0.1889], ["H", "2i", 0.0992, 0.4597, 0.3788], ["H", "2i", 0.09, 0.8654, 0.4966], ["H", "2i", 0.0976, 0.3463, 0.6954], ["H", "2i", 0.176, 0.337, 0.476], ["H", "2i", 0.2133, 0.3707, 0.0149], ["H", "2i", 0.2192, 0.6698, 0.0273], ["H", "2i", 0.2769, 0.2112, 0.927], ["H", "2i", 0.3147, 0.6467, 0.1759], ["H", "2i", 0.3414, 0.9382, 0.9231], ["H", "2i", 0.3628, 0.7476, 0.4055], ["H", "2i", 0.4221, 0.8946, 0.0719], ["Te", "2i", 0.3683, 0.0699, 0.6073], ["O", "2i", 0.0629, 0.4513, 0.7444], ["O", "2i", 0.1564, 0.1778, 0.5763], ["O", "2i", 0.211, 0.416, 0.4194], ["O", "2i", 0.2205, 0.594, 0.0918], ["O", "2i", 0.2125, 0.2543, 0.0079], ["O", "2i", 0.2191, 0.8551, 0.5395], ["O", "2i", 0.3124, 0.8737, 0.9937], ["O", "2i", 0.3751, 0.0655, 0.8024], ["O", "2i", 0.4147, 0.0595, 0.4034], ["O", "2i", 0.4572, 0.7286, 0.3418]], "relaxed_in": "r²SCAN", "starting_structure": "a guess, made by putting other elements into another crystal's structure, and relaxing or resizing it with learned potentials"}, "values": {"sites": {"Cs1": {"Vzz_1e21_V_per_m2": 6.19, "asymmetry": 1.0, "isotope": "133Cs", "quadrupole_coupling_size_MHz": 0.513, "highest_NQR_line_MHz": 0.098}, "Cs2": {"Vzz_1e21_V_per_m2": 3.67, "asymmetry": 0.96, "isotope": "133Cs", "quadrupole_coupling_size_MHz": 0.305, "highest_NQR_line_MHz": 0.059}, "H1": {"Vzz_1e21_V_per_m2": 3.59, "asymmetry": 0.11, "isotope": "2H", "quadrupole_coupling_size_MHz": 0.248, "highest_NQR_line_MHz": 0.193}, "H2": {"Vzz_1e21_V_per_m2": 3.56, "asymmetry": 0.11, "isotope": "2H", "quadrupole_coupling_size_MHz": 0.246, "highest_NQR_line_MHz": 0.191}, "H3": {"Vzz_1e21_V_per_m2": 3.32, "asymmetry": 0.07, "isotope": "2H", "quadrupole_coupling_size_MHz": 0.229, "highest_NQR_line_MHz": 0.176}, "H4": {"Vzz_1e21_V_per_m2": 3.23, "asymmetry": 0.13, "isotope": "2H", "quadrupole_coupling_size_MHz": 0.223, "highest_NQR_line_MHz": 0.175}, "H5": {"Vzz_1e21_V_per_m2": 3.43, "asymmetry": 0.1, "isotope": "2H", "quadrupole_coupling_size_MHz": 0.237, "highest_NQR_line_MHz": 0.184}, "H6": {"Vzz_1e21_V_per_m2": 3.73, "asymmetry": 0.11, "isotope": "2H", "quadrupole_coupling_size_MHz": 0.258, "highest_NQR_line_MHz": 0.2}, "H7": {"Vzz_1e21_V_per_m2": 3.85, "asymmetry": 0.1, "isotope": "2H", "quadrupole_coupling_size_MHz": 0.266, "highest_NQR_line_MHz": 0.206}, "H8": {"Vzz_1e21_V_per_m2": 3.4, "asymmetry": 0.12, "isotope": "2H", "quadrupole_coupling_size_MHz": 0.235, "highest_NQR_line_MHz": 0.183}, "H9": {"Vzz_1e21_V_per_m2": 3.24, "asymmetry": 0.13, "isotope": "2H", "quadrupole_coupling_size_MHz": 0.224, "highest_NQR_line_MHz": 0.175}, "H10": {"Vzz_1e21_V_per_m2": 3.3, "asymmetry": 0.14, "isotope": "2H", "quadrupole_coupling_size_MHz": 0.228, "highest_NQR_line_MHz": 0.179}, "H11": {"Vzz_1e21_V_per_m2": 3.49, "asymmetry": 0.12, "isotope": "2H", "quadrupole_coupling_size_MHz": 0.241, "highest_NQR_line_MHz": 0.188}, "H12": {"Vzz_1e21_V_per_m2": 3.02, "asymmetry": 0.16, "isotope": "2H", "quadrupole_coupling_size_MHz": 0.208, "highest_NQR_line_MHz": 0.164}, "Te": {"Vzz_1e21_V_per_m2": 14.2, "asymmetry": 0.45}, "O1": {"Vzz_1e21_V_per_m2": -13.0, "asymmetry": 0.86, "Vzz_axis": "at 88° to the line to its nearest atom, an H", "isotope": "17O", "quadrupole_coupling_size_MHz": 8.02, "highest_NQR_line_MHz": 2.17}, "O2": {"Vzz_1e21_V_per_m2": 13.8, "asymmetry": 0.03, "Vzz_axis": "towards a neighbouring Te", "isotope": "17O", "quadrupole_coupling_size_MHz": 8.51, "highest_NQR_line_MHz": 2.55}, "O3": {"Vzz_1e21_V_per_m2": -13.2, "asymmetry": 0.91, "Vzz_axis": "at 90° to the line to its nearest atom, an H", "isotope": "17O", "quadrupole_coupling_size_MHz": 8.17, "highest_NQR_line_MHz": 2.19}, "O4": {"Vzz_1e21_V_per_m2": -12.9, "asymmetry": 0.85, "Vzz_axis": "at 90° to the line to its nearest atom, an H", "isotope": "17O", "quadrupole_coupling_size_MHz": 8.0, "highest_NQR_line_MHz": 2.17}, "O5": {"Vzz_1e21_V_per_m2": -13.4, "asymmetry": 0.86, "Vzz_axis": "at 90° to the line to its nearest atom, an H", "isotope": "17O", "quadrupole_coupling_size_MHz": 8.3, "highest_NQR_line_MHz": 2.25}, "O6": {"Vzz_1e21_V_per_m2": -11.4, "asymmetry": 0.98, "isotope": "17O", "quadrupole_coupling_size_MHz": 7.03, "highest_NQR_line_MHz": 1.87}, "O7": {"Vzz_1e21_V_per_m2": -13.2, "asymmetry": 0.82, "Vzz_axis": "at 89° to the line to its nearest atom, an H", "isotope": "17O", "quadrupole_coupling_size_MHz": 8.17, "highest_NQR_line_MHz": 2.23}, "O8": {"Vzz_1e21_V_per_m2": 13.6, "asymmetry": 0.04, "Vzz_axis": "along c (towards a neighbouring Te)", "isotope": "17O", "quadrupole_coupling_size_MHz": 8.44, "highest_NQR_line_MHz": 2.53}, "O9": {"Vzz_1e21_V_per_m2": 11.0, "asymmetry": 1.0, "isotope": "17O", "quadrupole_coupling_size_MHz": 6.8, "highest_NQR_line_MHz": 1.8}, "O10": {"Vzz_1e21_V_per_m2": -12.3, "asymmetry": 0.8, "Vzz_axis": "at 88° to the line to its nearest atom, an H", "isotope": "17O", "quadrupole_coupling_size_MHz": 7.64, "highest_NQR_line_MHz": 2.09}}}, "ground_state": {"method": "r²SCAN", "program": "dft", "energy_above_hull_meV_per_atom": 0, "magnetic_order": "none"}, "notes_on_the_results": {"notes": ["By Löwdin's projections, O2's p orbital along the axis of Vzz holds 1.45 electrons, and the two across it 1.81 each on average; O5's p orbital along the axis of Vzz holds 1.91 electrons, and the two across it 1.56 each on average; O8's p orbital along the axis of Vzz holds 1.45 electrons, and the two across it 1.81 each on average. These counts move charge from anions to cations, so they compare only between sites with like neighbours, and to about 0.03 electron. In our tests such counts followed large changes of a gradient, but not always those of about 10%.", "Where the asymmetry is near 1, Vzz's sign and axis say little."]}, "run_times": {"this_property": ["r²SCAN single point with electric field gradients (50 atoms, 75 k-points): 10 s on 16 vCPUs (AMD EPYC).", "r²SCAN single point (50 atoms, 75 k-points): 30 s on 16 vCPUs (AMD EPYC).", "Together these used 11 vCPU-minutes."]}}